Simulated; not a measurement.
{"reaction": "CoCp(CO)2 + HF → CoF(CO)2 + CpH", "what": "Exchange of Cp in dicarbonyl(cyclopentadienyl)cobalt with HF, in the gas", "ligands": {"Cp": "cyclopentadienyl", "CO": "carbonyl"}, "about": "Each species is calculated as one uncharged molecule in vacuum, in its lowest form found, whatever its form in a real solid, liquid or vapour. Molecules are chosen to fill series, and some have never been made.", "series": ["Exchange of Cp in CoCp(CO)2 with a co-reactant, in the gas"], "method": {"program": "The DFT code, in Gaussian basis sets, with all electrons and scalar relativity (X2C).", "structures": "Shapes, conformers and spins were searched with the learned potential OrbMol-v2. The lowest few of each spin were then relaxed in PBE0-D3(BJ), which also gave the harmonic vibrations. That used x2c-TZVPPall on C and H, and the energies' basis on other atoms.", "energies": "Single points on those structures, each with a search for lower electronic states, in x2c-TZVPPall (quadruple zeta from K on) with added diffuse functions, and with no counterpoise correction. Open shells are unrestricted, and so is a singlet where that lowers it. Each species has the spin that is lowest in ωB97M-V, which is the main method. ωB97M(2) is a double hybrid. Its second-order term can fail badly for a partly filled d shell, above all in the first row.", "CCSD(T)": "On restricted Hartree–Fock orbitals, in x2c-TZVPPall, plus MP2's change on going to x2c-QZVPPall with added diffuse functions. Hf to Hg instead have cc-pwCVTZ-PP and cc-pwCVQZ-PP, with core potentials. The valence is correlated, with any shells just under it, and the rest is frozen. It isn't extrapolated to a complete basis.", "thermal_terms": "An ideal gas at 1 bar, of rigid rotors with PBE0-D3(BJ)'s unscaled harmonic vibrations. The entropy of modes under about 100 cm⁻¹ is damped by Grimme's formula. Only one conformer counts, so entropies and free energies of floppy molecules are rough. All the methods share these terms, and the spin–orbit shift.", "charges_and_bond_orders": "Intrinsic charges and spin populations come from the DFT code's own form of intrinsic atomic orbitals, and bond orders are Wiberg–Mayer indices in similar orbitals.", "spin_orbit_coupling": "Only degenerate radicals' first-order lowering is counted, from their PBE0 orbitals, or for a free atom from the DFT code's built-in PBE atom."}, "check_against_measurements": "This reaction counts as unchecked, as the check had too few cases like it. On 30 measured exchange enthalpies (nearly all the mean, per ligand, of replacing all of a centre's halides, methyls or hydrides with HF or water), ωB97M-V is off by a mean of 5 kJ/mol (11%), and passes the marks that were set beforehand.", "check_of_the_search": "Of 139 random reactions that were searched again, with 2.5 times the effort and other random starts, 0 of 263 species and 2 of 32 saddles came out over 4 kJ/mol lower. The largest fall in a barrier was 41 kJ/mol (13%). The reaction enthalpies moved by a mean of 0.1 kJ/mol (0.04%). That leaves out 1 whose repeat hadn't ended.", "doubts": ["Some of these results are doubtful; see the notes after them."], "products_less_reactants": {"enthalpy_at_298_K_kJ_per_mol": {"ωB97M-V": 95.9, "PBE0-D3(BJ)": 108.0, "r²SCAN-D4": 143.1, "ωB97M(2)": 305.1, "CCSD(T)": 183.5}, "agreement": "The 5 values agree on its sign. They span 209 kJ/mol, or 218% of ωB97M-V's.", "its_parts_kJ_per_mol": {"ωB97M-V electronic energy": 101.1, "spin–orbit shift": 0.0, "PBE0-D3(BJ) zero-point energy": -5.3, "heating to 298 K": 0.1}, "PBE0-D3(BJ)_entropy_at_298_K_J_per_mol_K": 64, "ωB97M-V_Gibbs_energy_at_1_bar_kJ_per_mol": {"298 K": 77, "500 K": 64, "700 K": 52}, "D3(BJ)_dispersion's_part_of_PBE0's_value_kJ_per_mol": 10.5}, "barrier": {"path": "One step, in the reactant's spin, in which one molecule of the co-reactant binds to the centre, and passes a hydrogen to the leaving ligand's donor atom. No other mechanism was searched, and one may be faster. No saddle in the product's spin was searched, nor the crossing to it, so the real rate may be higher or lower by powers of ten. Any complex of the two reactants isn't calculated here. Where a Lewis acid meets a base such as NH3 or H2O, the barrier from their complex can be higher by 100 kJ/mol or more.", "search": "It's the lowest found in 16 tries with the learned potential OrbMol-v2, refined in PBE0-D3(BJ). It was followed downhill to both sides in PBE0-D3(BJ) too.", "check_against_measurements": "This kind of step is unchecked, as the check had no such case. A check on 9 measured activation energies (of β-hydride elimination from alkyls of B, Al and Ga, and of the decay of SiH4, Si2H6 and GeH4) missed its marks, as only 5 gave a saddle in PBE0. With ωB97M-V added for such saddles, 9 of the same cases give one, and ωB97M-V is off by a mean of 10 kJ/mol (6.3%), and most on Si2H6, whose saddle lies under its products. Its changes between like molecules are 83% off, and too few are clear for a verdict.", "notes": ["The saddle is a singlet, and leads to products of that spin or to their complex. Reaching the triplet product needs a change of spin, and a saddle in that spin may lie lower."], "from_the_separate_reactants_to_the_saddle_without_tunnelling": {"enthalpy_at_298_K_kJ_per_mol": {"ωB97M-V": 136.4, "PBE0-D3(BJ)": 131.6, "r²SCAN-D4": 124.6, "ωB97M(2)": 199.1, "CCSD(T)": 161.9}, "agreement": "The 5 values agree on its sign. They span 74 kJ/mol, or 55% of ωB97M-V's.", "its_parts_kJ_per_mol": {"ωB97M-V electronic energy": 146.8, "spin–orbit shift": 0.0, "PBE0-D3(BJ) zero-point energy": -6.8, "heating to 298 K": -3.7}, "PBE0-D3(BJ)_entropy_at_298_K_J_per_mol_K": -134, "ωB97M-V_Gibbs_energy_at_1_bar_kJ_per_mol": {"298 K": 176, "500 K": 205, "700 K": 234}, "D3(BJ)_dispersion's_part_of_PBE0's_value_kJ_per_mol": -7.3}, "saddle_in_PBE0-D3(BJ)": {"imaginary_wavenumber_cm⁻¹": 768, "breaking": [{"bond": "F–H", "length_Å": 1.247, "order": 0.3}, {"bond": "Co–C", "length_Å": 3.188, "order": 0.03}], "forming": [{"bond": "C–H", "length_Å": 1.307, "order": 0.44}, {"bond": "Co–F", "length_Å": 1.875, "order": 0.27}], "moving_hydrogen's_intrinsic_charge_e": 0.36, "centre's_intrinsic_charge_e": 0.64, "atoms_Å": "Co 0.000 0.000 0.000; C -2.181 1.578 -1.708; C -2.732 1.578 -0.366; C -2.571 0.332 0.173; C -1.984 -0.529 -0.835; C -1.814 0.227 -1.994; H -2.405 2.316 -2.467; H -3.100 2.452 0.150; H -2.840 0.028 1.174; H -1.996 -1.610 -0.817; H -1.429 -0.134 -2.937; C -0.051 -1.594 0.622; O -0.078 -2.656 1.036; C 1.541 0.245 0.745; O 2.555 0.392 1.237; F 0.127 1.727 -0.719; H -0.968 1.850 -1.303"}}, "rates": {"method": "Transition-state theory for this one path, with no tunnelling or recrossing, for a free precursor molecule in 100 Pa of the co-reactant. It's capped where the step or its reverse would outrun the collisions of hard spheres 5 Å across. Where the two bind by over about 90 kJ/mol, most of the precursor can be held as their complex, and reacts more slowly than this. No saddle in the product's spin was searched, nor the crossing to it, so the real rate may be higher or lower by powers of ten. It's the forward rate alone, in the high-pressure limit, so a small molecule at a reactor's pressure can be far slower, and a surface far faster. The rates aren't checked against measurements, and an error of 10 kJ/mol changes one 8-fold at 300 °C. The methods share their entropies, whose error can be tenfold too, and isn't in the spread.", "200 °C": {"log10_of_the_rate_per_s": {"ωB97M-V": -12.2, "PBE0-D3(BJ)": -11.7, "r²SCAN-D4": -10.9, "ωB97M(2)": -23.6, "CCSD(T)": -15.0}, "spread_across_methods_in_powers_of_ten": 12.7, "in_ωB97M-V": {"set_by": "the saddle", "ΔH_kJ_per_mol": 136, "log10_of_the_prefactor_of_exp(−ΔH/RT)_per_s": 2.8}}, "300 °C": {"log10_of_the_rate_per_s": {"ωB97M-V": -9.6, "PBE0-D3(BJ)": -9.1, "r²SCAN-D4": -8.5, "ωB97M(2)": -17.8, "CCSD(T)": -11.9}, "spread_across_methods_in_powers_of_ten": 9.3, "in_ωB97M-V": {"set_by": "the saddle", "ΔH_kJ_per_mol": 136, "log10_of_the_prefactor_of_exp(−ΔH/RT)_per_s": 2.9}}, "400 °C": {"log10_of_the_rate_per_s": {"ωB97M-V": -7.7, "PBE0-D3(BJ)": -7.3, "r²SCAN-D4": -6.8, "ωB97M(2)": -13.7, "CCSD(T)": -9.7}, "spread_across_methods_in_powers_of_ten": 7.0, "in_ωB97M-V": {"set_by": "the saddle", "ΔH_kJ_per_mol": 137, "log10_of_the_prefactor_of_exp(−ΔH/RT)_per_s": 2.9}}}, "species": [{"species": "CoCp(CO)2", "name": "dicarbonyl(cyclopentadienyl)cobalt", "formula": "C7H5CoO2", "spin": "singlet", "spins_tried": ["singlet", "triplet"], "starts_relaxed": {"by the learned potential": 50, "by DFT, until clearly higher": 2}, "in_PBE0-D3(BJ)": {"bonds_to_the_centre": [{"ligand": "Cp", "count": 1, "binds": "by 5 of its 5 possible donor atoms", "distances_Å": {"Co–C": [2.056, 2.057, 2.091, 2.091, 2.095]}, "sum_of_those_bonds'_orders": 1.05, "ligand's_intrinsic_charge_e": -0.39}, {"ligand": "CO", "count": 2, "distances_Å": {"Co–C": 1.723}, "bond_order": 0.96, "relaxed_force_constant_N_per_m": 355, "ligand's_intrinsic_charge_e": -0.13}], "angles_degrees": {"C–Co–C": [92], "C–Co–Cp": [134]}, "centre's_charge_e": {"intrinsic": 0.65, "Bader": 0.6}, "dipole_moment_D": 2.56, "highest_filled_level_eV": -6.1, "orbital_gap_eV": 5.17, "zero_point_energy_kJ_per_mol": 269.0, "entropy_at_298_K_J_per_mol_K": 398, "strongest_harmonic_infrared_bands_[cm⁻¹,km/mol]": [[593, 52], [654, 51], [834, 55], [2087, 944], [2136, 938]], "atoms_Å": "Co 0.000 0.000 0.000; C -1.150 1.119 -1.347; C -1.417 1.490 -0.008; C -1.942 0.355 0.690; C -1.950 -0.727 -0.202; C -1.431 -0.263 -1.454; H -0.755 1.755 -2.122; H -1.272 2.471 0.416; H -2.244 0.336 1.725; H -2.260 -1.736 0.017; H -1.298 -0.868 -2.337; C 1.100 -1.248 -0.450; O 1.823 -2.078 -0.754; C 1.120 0.678 1.120; O 1.857 1.135 1.864"}}, {"species": "HF", "name": "hydrogen fluoride", "formula": "HF", "smiles": "F", "spin": "singlet"}, {"species": "CoF(CO)2", "name": "dicarbonylfluorocobalt", "formula": "C2CoFO2", "spin": "triplet", "⟨S²⟩_in_ωB97M-V": 2.053, "spins_tried": ["singlet", "triplet"], "electronic_energies_of_other_low_spins_over_this_one_kJ_per_mol": {"broken-symmetry singlet (a mixture of spins, with ⟨S²⟩ = 0.72 in ωB97M-V)": {"ωB97M-V": 48.1, "PBE0-D3(BJ)": 44.9, "r²SCAN-D4": 34.2, "ωB97M(2)": -4.4}}, "starts_relaxed": {"by the learned potential": 34, "by DFT, until clearly higher": 10}, "in_PBE0-D3(BJ)": {"bonds_to_the_centre": [{"ligand": "F", "count": 1, "distances_Å": {"Co–F": 1.774}, "bond_order": 0.38, "relaxed_force_constant_N_per_m": 343, "ligand's_intrinsic_charge_e": -0.74}, {"ligand": "CO", "count": 2, "distances_Å": {"Co–C": 1.851}, "bond_order": 0.71, "relaxed_force_constant_N_per_m": 180, "ligand's_intrinsic_charge_e": -0.13}], "angles_degrees": {"C–Co–C": [99], "C–Co–F": [130]}, "centre's_charge_e": {"intrinsic": 1.0, "Bader": 1.01}, "centre's_intrinsic_spin_population": 2.04, "dipole_moment_D": 3.22, "highest_filled_level_eV": -7.45, "orbital_gap_eV": 4.84, "zero_point_energy_kJ_per_mol": 44.7, "entropy_at_298_K_J_per_mol_K": 362, "strongest_harmonic_infrared_bands_[cm⁻¹,km/mol]": [[404, 19], [413, 41], [654, 107], [2135, 1121], [2201, 297]], "atoms_Å": "Co 0.000 0.000 0.000; F -0.590 0.411 -1.622; C -0.872 0.009 1.633; O -1.411 0.018 2.628; C 1.670 -0.567 0.562; O 2.694 -0.912 0.898"}}, {"species": "CpH", "name": "cyclopentadiene", "formula": "C5H6", "smiles": "C1=CCC=C1", "spin": "singlet"}], "notes_on_the_results": {"doubts": ["ωB97M-V's reaction energy is 88 kJ/mol below CCSD(T)'s 189 (both electronic), so the main value is unsure.", "The reaction energy by ωB97M(2) lies 162 kJ/mol outside the range of ωB97M-V, PBE0-D3(BJ) and r²SCAN-D4. Either side may be wrong, as where one determinant describes a species badly.", "ωB97M-V's barrier is 26 kJ/mol below CCSD(T)'s 172 (both electronic), so the main value is unsure.", "The barrier by ωB97M(2) lies 63 kJ/mol outside the range of ωB97M-V, PBE0-D3(BJ) and r²SCAN-D4. Either side may be wrong, as where one determinant describes a species badly.", "The methods disagree on the spin of CoF(CO)2: the broken-symmetry singlet (a mixture of spins, with ⟨S²⟩ = 0.72 in ωB97M-V) is lower in ωB97M(2). Every value is for the triplet.", "CCSD(T) is unsure for CoCp(CO)2, whose T1 diagnostic is 0.043.", "CCSD(T) is unsure for the saddle, whose T1 diagnostic is 0.041."]}, "run_times": ["search over shapes, conformers and spins, with the learned potential OrbMol-v2, 4 runs (2 to 15 atoms): 10 to 89 s each on 4 vCPUs (AMD EPYC, Intel Xeon).", "PBE0-D3(BJ) relaxations and vibrations, in the DFT code (15 atoms): 288 s on 8 vCPUs (AMD EPYC).", "single points in four functionals, with PBE0's charges and bond orders, in the DFT code, 2 runs (15 to 17 atoms): 300 to 665 s each on 8 vCPUs (AMD EPYC).", "PBE0-D3(BJ) relaxations and vibrations, in the DFT code, 3 runs (2 to 11 atoms): 4 to 1,466 s each on 4 vCPUs (AMD EPYC).", "single points in four functionals, with PBE0's charges and bond orders, in the DFT code, 4 runs (2 to 11 atoms): 9 to 117 s each on 4 vCPUs (AMD EPYC).", "CCSD(T) in a triple-zeta basis, and MP2 in a quadruple-zeta one, in the DFT code (15 atoms): 479 s on 16 vCPUs (AMD EPYC).", "CCSD(T) in a triple-zeta basis, and MP2 in a quadruple-zeta one, in the DFT code (2 atoms): 3 s on 4 vCPUs (AMD EPYC).", "CCSD(T) in a triple-zeta basis, and MP2 in a quadruple-zeta one, in the DFT code, 2 runs (6 to 11 atoms): 24 to 487 s each on 8 vCPUs (AMD EPYC).", "search for the saddle point, with the learned potential OrbMol-v2 (17 atoms): 248 s on 4 vCPUs (AMD EPYC).", "PBE0-D3(BJ) saddle search and vibrations, in the DFT code (17 atoms): 1,389 s on 8 vCPUs (AMD EPYC).", "CCSD(T) in a triple-zeta basis, and MP2 in a quadruple-zeta one, in the DFT code (17 atoms): 625 s on 32 vCPUs (AMD EPYC)."]}